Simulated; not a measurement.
{"formula": "C11H10N2O2", "space_group": "P2_1", "property": "effective masses", "method": {"name": "r²SCAN+rVV10 without spin–orbit coupling or phonons, as the bare bands' conductivity masses, averaged over each edge's carriers at 300 K", "program": "The DFT code and BoltzTraP2 26.3.1"}, "notes": ["A carrier's mass is the harmonic mean over directions.", "The distance to the next band is the least at one k-point, among the states within 0.1 eV of the edge.", "Values are capped at 50 mₑ. A heavier mass is only rough, and the interpolation's noise can make it far too light.", "Coordinates of k are in the reciprocal axes of the conventional cell.", "The remaining notes are on the crystal's structure and ground state.", "In a crystal of molecules, the gap in r²SCAN+rVV10 was typically 35 to 45% narrower than by G₀W₀ in our tests."], "structure": {"cell": {"a": 6.192, "b": 6.836, "c": 10.857, "beta": 99.99}, "sites": [["C", "2a", 0.0401, 0, 0.1582], ["C", "2a", 0.0192, 0.8474, 0.8514], ["C", "2a", 0.1482, 0.2467, 0.4487], ["C", "2a", 0.1623, 0.4592, 0.9055], ["C", "2a", 0.1595, 0.2423, 0.5778], ["C", "2a", 0.3319, 0.2178, 0.2574], ["C", "2a", 0.3055, 0.618, 0.9491], ["C", "2a", 0.335, 0.2127, 0.3966], ["C", "2a", 0.3581, 0.2053, 0.6559], ["C", "2a", 0.4545, 0.6735, 0.3959], ["C", "2a", 0.4665, 0.6764, 0.5247], ["H", "2a", -0.0072, 0.2787, 0.3892], ["H", "2a", 0.0127, 0.2679, 0.6172], ["H", "2a", 0.1561, 0.8852, 0.1921], ["H", "2a", 0.2158, 0.3107, 0.9257], ["H", "2a", 0.3004, 0.6391, 0.3359], ["H", "2a", 0.329, 0.9176, 0.9444], ["H", "2a", 0.3211, 0.6452, 0.5646], ["H", "2a", 0.3908, 0.3586, 0.229], ["H", "2a", 0.4393, 0.1038, 0.2316], ["H", "2a", 0.3666, 0.1992, 0.7565], ["O", "2a", 0.04, 0.5155, 0.1737], ["O", "2a", 0.4935, 0.6051, 0.0108], ["N", "2a", 0.1144, 0.1862, 0.1833], ["N", "2a", 0.2232, 0.8022, 0.9164]], "relaxed_in": "r²SCAN+rVV10", "starting_structure": "a measured one from the Crystallography Open Database"}, "values": {"electron_mass_mₑ": 6.3, "electron_masses_by_direction_mₑ": {"along b": 2.8, "at 11° from c": 9.1, "at 11° from the normal to the bc plane": "over 50"}, "electron_density_of_states_mass_mₑ": 8.0, "effective_density_of_conduction_states_at_300_K_per_cm3": 5.6e+20, "conduction_bottom_at": "near k = (0.14, 0, 0.05)", "distance_to_the_next_conduction_band_eV": 0.21, "hole_mass_mₑ": 7.7, "hole_masses_by_direction_mₑ": {"along b": 3.6, "along a": 9.3, "normal to the ab plane": "over 50"}, "hole_density_of_states_mass_mₑ": 9.1, "effective_density_of_valence_states_at_300_K_per_cm3": 6.9e+20, "valence_top_at": "near k = (0.14, 0, 0.05)", "distance_to_the_next_valence_band_eV": 0.0}, "ground_state": {"method": "r²SCAN+rVV10", "program": "dft", "energy_above_hull_meV_per_atom": 171, "magnetic_order": "none"}, "notes_on_the_results": {"notes": ["Electrons, whose edge lies at a point near k = (0.14, 0, 0.05): 2.83 mₑ along b, 9.12 at 11° from c and 100 at 11° from the normal to the bc plane, with a harmonic mean of 6.34. Their density-of-states mass, with all bands and valleys, is 7.96 mₑ. At the edge's own wavevector, the next band lies 0.44 eV higher. Among the states within 0.1 eV of the edge, that vertical distance falls to about 0.21 eV.", "Holes, whose edge lies at a point near k = (0.14, 0, 0.05): 3.64 mₑ along b, 9.27 along a and 120 normal to the ab plane, with a harmonic mean of 7.67. Their density-of-states mass, with all bands and valleys, is 9.12 mₑ. At the edge's own wavevector, the next band lies 0.08 eV lower. Among the states within 0.1 eV of the edge, that vertical distance falls to zero.", "The remaining notes are on the crystal's structure and ground state.", "Its volume ends 7% smaller than in the measured structure from which it began. The calculation leaves out thermal and zero-point expansion."], "on_the_method": {"known_error": "We have no test on crystals of molecules or on bands as narrow as its electrons' and holes', whose masses depend strongly on the functional, and whose real carriers often hop as small polarons."}}, "run_times": {"this_property": ["r²SCAN+rVV10 single point with band energies, 6 runs (50 atoms, 24 k-points): from 15 s (bands at 38 k-points) to 91 s (bands at 320 k-points) on 16 vCPUs, summing to 5.2 min.", "BoltzTraP2, band interpolation and Boltzmann transport (50 atoms, 8 bands, 444 irreducible k-points): 5 s on 4 vCPUs (AMD EPYC).", "Together these used 84 vCPU-minutes."]}}